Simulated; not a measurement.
{"formula": "MnPO4", "space_group": "Pnma", "property": "surface energy and band edges", "of": {"face": "(1 1 0)", "termination": "O, with O at 0.12 Å and P at 0.79 Å beneath it as cut"}, "method": {"name": "r²SCAN+U (U = 1.7 eV on Mn) on a slab, with HSE06 for the band edges that are marked so", "program": "dft", "known_error": "Magnets with a gap are untested, and on ten faces of other crystals ionisation energies were on average 0.8 eV too low in r²SCAN and 0.4 eV off in HSE06, and up to 1.7 and 1.1 too low. No slab in those tests had a U."}, "notes": ["The slab was started in the crystal's magnetic order, and no other was tried at the face.", "The band edges are the crystal's own, and leave out the face's states in the gap.", "The moments are sizes, for each element's outermost atoms, however deep those lie. Each is within a sphere whose radius is about 0.4 of its atom's shortest bond, so a change in that bond at the face changes the value by that alone.", "The cut isn't flat, but goes round some atoms.", "The cut breaks 11.0 Mn–O (1.87 to 1.99 Å) bonds per nm², for the two new faces together.", "The slab is bare and stoichiometric. A learned potential (PET-OMat) chose its cut and starting positions, from which r²SCAN+U relaxed it, with its middle held. A reconstruction may have been missed.", "The remaining notes are on the crystal's structure and ground state.", "In our tests on oxides, the gap in r²SCAN with a U missed measured ones by 0.5 eV on average, and was about as often too wide as too narrow.", "r²SCAN+U can choose the wrong magnetic order, or give one to a crystal that really has none."], "caution": "Some of these results are doubtful; see the notes after them.", "structure": {"cell": {"a": 9.681, "b": 5.941, "c": 4.812}, "sites": [["Mn", "4c", 0.2133, 0.25, 0.0839], ["P", "4c", 0.4023, 0.25, 0.6013], ["O", "4c", 0.0583, 0.25, 0.8505], ["O", "4c", 0.3773, 0.25, 0.2874], ["O", "8d", 0.1673, 0.5476, 0.2478]], "relaxed_in": "r²SCAN+U (U = 1.7 eV on Mn)", "starting_structure": "a calculated one from the Open Quantum Materials Database", "slab": {"atoms": 96, "thickness_A": 20.3, "surface_cell": {"a": 4.81, "b": 11.36, "gamma": 90.0}}}, "values": {"surface_energy_J_per_m2": 0.9, "ionisation_energy_eV": 8.94, "electron_affinity_eV": 7.45, "ionisation_energy_hse06_eV": 9.97, "electron_affinity_hse06_eV": 7.0, "gap_at_face_eV": 0.48, "filled_surface_states_above_valence_top_eV": 1.01, "tensile_surface_stress_averaged_over_directions_N_per_m": -1.4, "outer_atoms_move_out_from_slab_middle_A": {"O": -0.36}, "moment_within_spheres_of_topmost_atoms_μB": {"Mn": 3.23}, "their_moment_within_spheres_in_the_crystal_μB": {"Mn": 3.3}}, "ground_state": {"method": "r²SCAN+U", "program": "dft", "energy_above_hull_meV_per_atom": 16, "magnetic_order": "antiferromagnetic"}, "notes_on_the_results": {"notes": ["Relaxing moves O atoms by up to 1.4 Å, so the values are of a face that has rearranged, and may no longer end as it was cut.", "In HSE06 the crystal and the slab may have their open shells in different states, so its band edges are less sure.", "In the slab's middle, the orbitals that have a U started from the crystal's own filling. Near its faces they went on from a thinner slab's, which had started from that too. The free atoms were slightly shaken. Some or all of the outer Mn ions ended in another filling than the crystal's. The outer ions' other fillings weren't searched, and one may lie lower.", "The remaining notes are on the crystal's structure and ground state.", "The crystal lies 16 meV per atom above another structure of this formula, one built by analogy with a form of MnAsO₄, in space group P2_1/c."]}, "run_times": {"this_property": ["The learned potential PET-OMat, first guess at the structure, which DFT may not use (24 atoms): 8 s on 4 vCPUs (Intel Xeon).", "The learned potential PET-OMat, screening and relaxations of candidate slabs, 4 runs: from 2.9 min (at most 96 atoms, 1 face) to 6.9 min (at most 96 atoms, 12 faces) on 16 vCPUs, summing to 18 min.", "r²SCAN+U relaxation in a fixed cell, 11 runs (spin-polarised): from 34 s (24 atoms, 48 k-points, 6 steps) to 8.4 min (120 atoms, 12 k-points, cell with vacuum, 8 steps) on 16 vCPUs (AMD EPYC), summing to 27 min.", "r²SCAN+U single point, 12 runs (spin-polarised): from 14 s (24 atoms, 75 k-points) to 4.5 min (120 atoms, 15 k-points, cell with vacuum) on 16 vCPUs (AMD EPYC), summing to 19 min.", "r²SCAN+U single point, 2 runs (24 atoms, spin-polarised): 38 s (50 k-points) and 45 s (48 k-points) on 4 vCPUs (AMD EPYC).", "r²SCAN+U single point with band energies, 3 runs (bands at 22 k-points, spin-polarised, cell with vacuum): from 2.8 min (72 atoms, 15 k-points) to 8.6 min (120 atoms, 15 k-points) on 16 vCPUs (AMD EPYC), summing to 17 min.", "r²SCAN+U single point with band energies (24 atoms, 32 k-points, bands at 1 k-point, spin-polarised): 26 s on 4 vCPUs (AMD EPYC).", "HSE06 single point (24 atoms, 32 k-points, spin-polarised): 46 s on 16 vCPUs (AMD EPYC).", "HSE06 single point (48 atoms, 6 k-points, spin-polarised, cell with vacuum): 45 min on 16 vCPUs (AMD EPYC).", "HSE06 single point (72 atoms, 8 k-points, spin-polarised, cell with vacuum): 94 min on 32 vCPUs (AMD EPYC).", "HSE06 single point, unfinished (72 atoms, 6 k-points, spin-polarised, cell with vacuum): 6.7 h on 16 vCPUs (AMD EPYC).", "Together these used 191 vCPU-hours.", "These runs were for 3 cuts of its faces together."]}}